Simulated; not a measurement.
{"formula": "C18H30N8NiO10", "space_group": "P-1", "property": "refractive index and optical absorption", "method": {"name": "r²SCAN+rVV10 by independent particles, moved to HSE06's gap, without excitons, local fields, phonons or spin–orbit coupling", "program": "dft", "known_error": "We have no test on magnets, and in our tests on 54 other crystals with direct gaps over 1.2 eV, it missed the refractive index measured below the gap by 3% on average."}, "notes": ["In a magnet one shift for all transitions is crude, and those within an ion's own shell, which colour many such crystals, are missing.", "The onsets share the error of HSE06's gap. In our tests on 44 magnetic insulators of 3d metals, HSE06 missed the measured gap, mostly an edge of absorption, by 0.7 eV on average, and was usually too wide.", "Coordinates of k are in the reciprocal axes of the conventional cell.", "The remaining notes are on the crystal's structure and ground state.", "Without a U, the gap in r²SCAN+rVV10 of a compound with moments on an open d shell can be several times too narrow.", "r²SCAN+rVV10 can choose the wrong magnetic order, or give one to a crystal that really has none."], "caution": "The crystal's structure or ground state is in some doubt; see the notes after the results.", "values": {"refractive_index_at_long_wavelengths": 1.75, "electronic_permittivity": 3.08, "refractive_index_at_589_nm": 1.82, "refractive_index_at_589_nm_by_polarisation": {"at 14° from c": 1.53, "at 16° from b": 1.77, "at 29° from a": 2.1}, "birefringence_at_long_wavelengths": 0.462, "birefringence_at_589_nm": 0.567, "abbe_number": 15, "onset_of_direct_absorption_at_1_per_μm_eV": 3.74, "onset_above_band_gap_eV": 0.13, "onset_of_direct_absorption_at_10_per_μm_eV": 3.77, "direct_absorption_at_589_nm_per_μm": 0, "efficiency_of_an_ideal_solar_cell_0.5_μm_thick_by_direct_absorption_percent": 0.5}, "structure": {"cell": {"a": 7.709, "b": 8.694, "c": 9.933, "alpha": 66.26, "beta": 70.63, "gamma": 82.04}, "sites": [["Ni", "1a", 0, 0, 0], ["C", "2i", 0.0676, 0.395, 0.1677], ["C", "2i", 0.1032, 0.5309, 0.7888], ["C", "2i", 0.1096, 0.3568, 0.8309], ["C", "2i", 0.2019, 0.6681, 0.0444], ["C", "2i", 0.2057, 0.9694, 0.3929], ["C", "2i", 0.2219, 0.4959, 0.0854], ["C", "2i", 0.2549, 0.3962, 0.4485], ["C", "2i", 0.2684, 0.6323, 0.7087], ["C", "2i", 0.4057, 0.9678, 0.3034], ["O", "2i", 0.1222, 0.2963, 0.524], ["O", "2i", 0.1303, 0.0123, 0.777], ["O", "2i", 0.2493, 0.0353, 0.02], ["O", "2i", 0.4514, 0.8802, 0.2204], ["O", "2i", 0.4823, 0.9472, 0.6872], ["N", "2i", 0.0379, 0.7408, 0.0851], ["N", "2i", 0.2369, 0.5619, 0.4042], ["N", "2i", 0.4283, 0.3308, 0.4093], ["N", "2i", 0.4261, 0.5653, 0.6676], ["H", "2i", 0.0774, 0.2609, 0.1947], ["H", "2i", 0.121, 0.1179, 0.6912], ["H", "2i", 0.108, 0.6113, 0.4321], ["H", "2i", 0.1225, 0.0073, 0.3145], ["H", "2i", 0.1617, 0.8422, 0.4735], ["H", "2i", 0.1781, 0.0527, 0.4552], ["H", "2i", 0.2398, 0.2955, 0.798], ["H", "2i", 0.2651, -0.0137, 0.7514], ["H", "2i", 0.2523, 0.7663, 0.6862], ["H", "2i", 0.2993, 0.957, 0.1016], ["H", "2i", 0.3178, 0.7524, 0.975], ["H", "2i", 0.3558, 0.4418, 0.0487], ["H", "2i", 0.3464, 0.6391, 0.3392], ["H", "2i", 0.3571, 0.0679, 0.9247], ["H", "2i", 0.441, 0.2096, 0.4136]], "relaxed_in": "r²SCAN+rVV10", "starting_structure": "a measured one from the Crystallography Open Database"}, "ground_state": {"method": "r²SCAN+rVV10", "program": "dft", "energy_above_hull_meV_per_atom": 154, "magnetic_order": "ferromagnetic", "kind_of_order_is_decided_in_this_method": false}, "notes_on_the_results": {"notes": ["Every transition is moved up by 0.98 eV, which makes the least direct gap 3.62 eV, as in HSE06. That is also its band gap, to within 0.02 eV.", "The transition across r²SCAN+rVV10's least direct gap, at the zone-boundary point k = (0, 0.5, 0.5), is weak: its Kane energy 2|p|²/m is 0.01 eV, as a mean over polarisations. The first transition at that point whose mean Kane energy is 1 eV or more lies 0.21 eV higher.", "Some polarisation reaches 1 per μm at 3.73 eV, and at 4.40 eV all of them do, a spread of 0.67 eV. The first polarisation lies at 32° from a and the last at 11° from c, 75° apart.", "Up to 11 eV, the mean ε₂, smoothed by 0.1 eV, has 7 peaks, of which the lowest in energy and the most prominent are 4.3 at 3.9 eV, 3.2 at 4.5 eV, 1.7 at 6.0 eV and 1.8 at 7.0 eV.", "The remaining notes are on the crystal's structure and ground state.", "Its volume ends 6% smaller than in the measured structure from which it began. The calculation leaves out thermal and zero-point expansion.", "The magnetic order is undecided, since the lowest states are too close to rank with confidence. The spins lie 7.7 Å or more apart and hardly couple, so they would be paramagnetic at all but the lowest temperatures."]}, "run_times": {"this_property": ["HSE06 single point with band energies (67 atoms, 12 k-points, bands at 4 k-points, spin-polarised): 86 s on 32 vCPUs (Intel Xeon).", "r²SCAN+rVV10 single point with independent-particle optics (67 atoms, 72 k-points, 265 bands, k·p interpolation between the k-points, spin-polarised): 2.7 min on 16 vCPUs (Intel Xeon).", "r²SCAN+rVV10 single point with independent-particle optics (67 atoms, 72 k-points, 1 k-point for the optics, 95 empty bands, spin-polarised): 7.5 min on 16 vCPUs (Intel Xeon).", "Together these used 3.5 vCPU-hours."]}}